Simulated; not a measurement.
{"formula": "Ba3YbRu2O9", "space_group": "P6_3/mmc", "property": "relaxed structure and formation energy", "method": {"name": "r²SCAN", "program": "dft", "known_error": "On oxides and halides in our tests, it missed measured formation enthalpies by 0.07 eV per atom and volumes by 1% on average."}, "notes": ["A learned potential took the relaxation's first steps, and DFT finished it. No distortion of lower symmetry was looked for, except any that an order of spins or orbitals brings, so the crystal may be unstable against one.", "The hull is built from a list of measured and predicted phases of these elements, in the same method. Most of those were relaxed by a learned potential and then loosely by DFT, which in a few left the potential's cell as it was.", "In our tests the cohesive energies of 22 transition metals missed by 0.4 eV per atom on average, and a compound carries its elements' errors in proportion.", "A label such as Ba1 counts that element's sites, in the structure's order.", "The formation energy is relative to bcc Ba, fcc Yb, hcp Ru and O₂ molecules.", "Our list of phases has no other structure of this formula, so none was compared.", "r²SCAN binds trivalent Yb too weakly, by about 0.6 eV for each Yb atom beyond its usual error, and divalent YbCl₂ by 0.4, in our tests against measurement. It also puts Yb's filled 4f levels too high, which narrows the gap of a compound of divalent Yb or closes it.", "The calculation leaves out spin–orbit coupling, which is strong on Ru, and can change or remove the moments, and with them the order and any gap.", "r²SCAN can give a metal moments that are too large, or that the real one lacks, and can choose the wrong order."], "caution": "Some of these results are doubtful; see the notes after them.", "values": {"formation_energy_eV_per_atom": -2.46, "energy_above_hull_meV_per_atom": 0, "cohesive_energy_eV_per_atom": 5.55, "band_gap_eV": 0.0, "states_at_fermi_level_per_eV_per_atom": 0.11, "unenhanced_sommerfeld_coefficient_mJ_per_K2_per_mol_of_atoms": 0.25, "density_g_per_cm3": 7.16, "volume_Å3_per_atom": 14.4, "magnetic_order": "ferrimagnetic", "kind_of_order_is_decided_in_this_method": false, "net_moment_μB_per_formula_unit": 1.0, "dimensions_of_bonding": 3, "is_polar": false, "nearest_neighbours_Å": {"Ru–O": 1.93, "Yb–O": 2.18, "Ba–O": 2.86}, "neighbours": {"Ba1": "12 O (6 at 2.94 and 6 at 2.95 Å) [BaO₁₂ anticuboctahedron]", "Ba2": "12 O (3 at 2.86, 6 at 2.95 and 3 at 3.10 Å) [BaO₁₂ cuboctahedron]", "Yb": "6 O at 2.18 Å [YbO₆ octahedron]", "Ru": "6 O (3 at 1.93 and 3 at 2.04 Å) [RuO₆ octahedron, angles 84 to 93°]", "O1": "2 Ru at 2.04 Å (78° apart) and 4 Ba (2 at 2.86 and 2 at 2.95 Å)", "O2": "1 Ru at 1.93 Å, 1 Yb at 2.18 Å and 4 Ba (1 at 2.94, 2 at 2.95 and 1 at 3.10 Å)"}, "shortest_distances_of_other_pairs_Å": {"Ru–Ru": 2.58, "Ba–Ru": 3.52, "Ba–Yb": 3.59}, "lowest_mixture_of_other_formulas": [{"formula": "Ba2YbRuO6", "space_group": "Fm-3m", "share_of_atoms": 0.667, "formation_energy_eV_per_atom": -2.658, "structure_is_from": "the Materials Project"}, {"formula": "BaRuO3", "space_group": "P6_3/mmc", "share_of_atoms": 0.333, "formation_energy_eV_per_atom": -2.047, "structure_is_from": "the Materials Project"}], "energy_above_that_mixture_meV_per_atom": -6}, "measured": ["Measured at an unlisted temperature: a = 5.862 Å and c = 14.432 Å (Doi and Hinatsu, Journal of Materials Chemistry, 2002; COD 7204342). The relaxed volume is 0.6% larger. In the measured cell, the relaxed fractional coordinates put every atom within 0.07 Å of its measured place.", "Measured: volume 14.31 Å³/atom (diffraction)."], "structure": {"cell": {"a": 5.893, "c": 14.365}, "sites": [["Ba", "2b", 0, 0, 0.25], ["Ba", "4f", "1/3", "2/3", 0.0967], ["Yb", "2a", 0, 0, 0], ["Ru", "4f", "1/3", "2/3", 0.6604], ["O", "6h", 0.5116, 0.0232, 0.25], ["O", "12k", 0.1748, 0.3496, 0.5875]], "relaxed_in": "r²SCAN", "before_relaxation": {"source": "a measured one from the Crystallography Open Database", "space_group": "P6_3/mmc", "cell": {"a": 5.862, "c": 14.432}, "sites": [["Ba", "2b", 0, 0, 0.25], ["Ba", "4f", "1/3", "2/3", 0.0924], ["Yb", "2a", 0, 0, 0], ["Ru", "4f", "1/3", "2/3", 0.6617], ["O", "6h", 0.5125, 0.025, 0.25], ["O", "12k", 0.1748, 0.3496, 0.5876]]}}, "notes_on_the_results": {"notes": ["The states at the Fermi level are averaged over about 0.1 eV. Its bands overlap so little that this average may be what gives it most of them, so they and the Sommerfeld coefficient are only rough.", "Through its 12 O, Ba1 shares faces with 6 Ba, 2 Yb and 6 Ru, and corners with 12 Ba. Through its 12 O, Ba2 shares faces with 7 Ba, 3 Yb and 4 Ru, and corners with 9 Ba and 3 Ru. Through its 6 O, Yb shares faces with 8 Ba, and corners with 6 Ru. Through its 6 O, Ru shares faces with 7 Ba and 1 Ru, and corners with 3 Ba and 3 Yb.", "The relaxed crystal is itself among the listed phases, one from the Materials Project, and the Materials Project or the COD lists a sample in its space group.", "The magnetic order is undecided, since the lowest states are too close to rank with confidence.", "Any gap is under 0.05 eV, as the valence and conduction bands touch or nearly do.", "Its bands and formation energy have no values with spin–orbit coupling, since the run with it ended with other moments than the run without, which may or may not be the coupling's doing. In r²SCAN their gaps are 0.08 eV with it and 0.12 eV without it, on their own k-mesh.", "With an open 4f shell on Yb, the crystal may really have a gap: in our tests r²SCAN left none in NaYbS₂, to which HSE06 gave 2.2 eV."]}, "run_times": {"relaxation_and_ground_state": ["The learned potential PET-MAD, first guess at the structure, which DFT may not use (30 atoms): 15 s on 4 vCPUs (Intel Xeon).", "r²SCAN single point, 3 runs (30 atoms): from 34 s (108 k-points, light settings) to 8.5 min (32 k-points, spin-polarised) on 4 vCPUs (AMD EPYC), summing to 12 min.", "r²SCAN single point, 33 runs (spin-polarised): from 54 s (30 atoms, 108 k-points, light settings) to 83 min (60 atoms, 200 k-points) on 16 vCPUs, summing to 6.3 h.", "r²SCAN single point, 7 runs (spin-polarised): from 8.4 min (30 atoms, 400 k-points) to 76 min (60 atoms, 120 k-points) on 32 vCPUs, summing to 4.4 h.", "r²SCAN relaxation, 9 runs (spin-polarised): from 2.4 min (30 atoms, 147 k-points, 2 steps) to 54 min (60 atoms, 48 k-points, 9 steps) on 16 vCPUs (AMD EPYC), summing to 3.0 h.", "r²SCAN relaxation, 6 runs (spin-polarised): from 15 min (30 atoms, 147 k-points, 8 steps) to 96 min (60 atoms, 48 k-points, 8 steps) on 32 vCPUs (AMD EPYC), summing to 4.8 h.", "r²SCAN relaxation, with its SCF unconverged, 2 runs (spin-polarised): 8.3 min (30 atoms, 400 k-points) and 14 min (60 atoms, 48 k-points) on 16 vCPUs (AMD EPYC).", "r²SCAN single point, with its SCF unconverged, 3 runs (spin-polarised): from 10 min (30 atoms, 400 k-points) to 65 min (60 atoms, 200 k-points) on 16 vCPUs (AMD EPYC), summing to 88 min.", "r²SCAN single point with band energies, 4 runs (30 atoms, 400 k-points, spin-polarised): from 6.6 min (bands at 25 k-points) to 9.3 min (bands at 100 k-points) on 16 vCPUs (AMD EPYC), summing to 32 min.", "r²SCAN single point with density of states (30 atoms, 50 k-points, 400-point k-mesh for the density of states, spin-polarised): 6.6 min on 16 vCPUs (AMD EPYC).", "r²SCAN+SOC single point with density of states (30 atoms, 50 k-points, 400-point k-mesh for the density of states): 45 min on 16 vCPUs (AMD EPYC).", "r²SCAN+SOC single point with band energies (30 atoms, 50 k-points, bands at 13 k-points): 45 min on 16 vCPUs (AMD EPYC).", "Together these used 507 vCPU-hours."]}}